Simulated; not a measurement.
{"subject": "Segregation of F to the coincidence interface of Cu(111) with β-Si3N4(0001)", "series": ["Guests at the coincidence interface of Cu(111) with β-Si3N4(0001), in which the guest changes", "F at the interfaces of Cu (fcc), in which the other material or the faces that meet changes"], "method": "Plane-wave PAW r²SCAN in our DFT code, at a cutoff of 570 eV, with no spin–orbit coupling, zero-point energy or entropy. The periodic cell has 116 sites and one guest for every 0.50 nm² of the interface, 7.6 Å from its images. Its size is fixed, and its second interface, whose atoms are held, is 14.0 Å away across the Cu. The learned potential PET-MAD proposed forms at the interface from 58 starts. r²SCAN relaxed 7 of those forms, mostly the likeliest to be lowest. The perfect crystal, in a cell of 108 sites, was searched likewise. The starts had the guest both on sites and in holes, and an atom that it replaces goes to the perfect crystal. A guest beside a vacancy wasn't tried, and a large one may lie lower there. Nor was it tried on the sites of the Si3N4 or inside that, where it may lie lower. Relaxations ran to 0.015 eV/Å, looser than the program's default, on 6 k-points with a Gaussian smearing of 0.25 eV. Each energy is a single point on 42 k-points, at a smearing of 0.15 eV, with a search for lower electronic states, extrapolated to no smearing. In those the program solves a few k-points and interpolates to the rest, which isn't its default, and the search's trials take a coarser mesh. The other cells' meshes are about as dense. The other methods are such single points on r²SCAN's lowest structures, scaled to their own volume of Cu: PBEsol (510 eV, lengths × 0.9964) and RPBE (510 eV, lengths × 1.0269). Neighbours are an element's atoms up to 1.25 times as far as its nearest. A segregation energy is a form's energy less that of the guest's lowest form in the perfect crystal, so a negative one means that the interface binds it. Whether the guest would dissolve or precipitate isn't tested.", "known_errors": "In our tests on 6 cases at interfaces, twice the area moved the lowest segregation energy by 0.04 eV on average (8% of the mean size, and at most 0.11 eV), and the change in the work of separation by 0.07 eV on average (8% of the mean size, and at most 0.18 eV). Harder searches on other potentials found a form over 0.05 eV lower, in the bulk or at the interface, in none of 20 random cases, and on the faces in 4 of 20. None of those tests had a compound wire or SiO2. ", "lab_check": "Too few measurements could be compared to pass or fail our segregation energies at interfaces. Against the only one, a loosely measured enthalpy at Al's interface with Al₂O₃, r²SCAN bound the guest too weakly, by 57% of the measured size.", "clean_interface": {"method": "r²SCAN", "surface_cells_of_wire_and_partner": [9, 1], "angle_between_their_shortest_lattice_vectors_deg": 0.0, "wire_strain_percent": 0, "partner_principal_strains_percent": [-0.3, -0.3], "wire_thickness_A": 14.0, "partner_thickness_A": 11.8, "wire_atoms_in_a_full_layer": 9, "wire_atoms_added_at_the_interface": -3, "wires_outer_layers": [{"atoms": 6, "spacing_from_the_partners_first_layer_A": 1.36}], "pairs_across_the_interface": {"Cu-N": {"shortest_A": 2.0, "within_2.44_A": {"pairs_per_nm2": 12.0, "mean_A": 2.01}}, "Cu-Si": {"shortest_A": 2.43, "within_2.92_A": {"pairs_per_nm2": 12.0, "mean_A": 2.51}}}, "work_of_separation_J_m2": 2.74, "parted_face": "The faces keep the interface's own arrangement or number of atoms, so they aren't both perfect.", "work_of_adhesion_against_a_perfect_face_J_m2": 2.17, "work_of_parting_one_layer_within_the_wire_J_m2": 2.68, "found_by": "learned potentials' searches over translations and the number of the wire's atoms, with the lowest forms relaxed in r²SCAN. The orientation and termination were chosen, and the interface was kept sharp."}, "in_the_perfect_crystal": [{"form": "in place of Cu", "r²SCAN": {"site_without_the_guest": {"neighbours": "12 Cu at a mean 2.53 Å", "Voronoi_volume_A3": 11.4}, "guest_off_that_site_A": 0.41, "guest_to_neighbours_A": {"Cu": [2.27, 2.3, 2.31, 2.34, 2.56, 2.56, 2.62, 2.62, 2.81, 2.83, 2.84]}, "guest_Voronoi_volume_A3": 11.7, "largest_move_of_the_host_A": 0.05, "guest_Bader_charge_e": -0.75}}, {"form": "interstitial", "r²SCAN": {"nearest_site_of_the_clean_cell_A": 1.54, "guest_to_neighbours_A": {"Cu": [1.92, 1.92, 1.93, 1.93]}, "guest_Voronoi_volume_A3": 9.8, "largest_move_of_the_host_A": 0.38, "guest_Bader_charge_e": -0.76, "above_the_lowest_eV": 0.9}}], "at_the_interface": [{"form": "in place of Cu, 0.4 Å from the plane", "such_places_per_nm2": 6.02, "r²SCAN": {"site_without_the_guest": {"neighbours": "1 N at a mean 2.01 Å, 7 Cu at a mean 2.57 Å and 3 Si at a mean 2.94 Å", "Voronoi_volume_A3": 12.8}, "guest_off_that_site_A": 1.38, "guest_to_neighbours_A": {"Si": [1.62], "Cu": [2.15, 2.55]}, "guest_Voronoi_volume_A3": 14.4, "largest_move_of_the_host_A": 0.5, "guest_Bader_charge_e": -0.9, "segregation_energy_eV": -2.69}}, {"form": "in place of Cu, 0.5 Å from the plane", "such_places_per_nm2": 6.02, "r²SCAN": {"site_without_the_guest": {"neighbours": "1 N at a mean 2.00 Å, 7 Cu at a mean 2.52 Å and 2 Si at a mean 2.69 Å", "Voronoi_volume_A3": 12.2}, "guest_off_that_site_A": 1.27, "guest_to_neighbours_A": {"Si": [1.62], "Cu": [2.12, 2.52]}, "guest_Voronoi_volume_A3": 13.5, "largest_move_of_the_host_A": 0.35, "guest_Bader_charge_e": -0.91, "segregation_energy_eV": -2.51}}, {"form": "interstitial, 0.4 Å from the plane", "such_places_per_nm2": 6.02, "r²SCAN": {"nearest_site_of_the_clean_cell_A": 1.29, "guest_to_neighbours_A": {"Si": [1.62], "Cu": [2.06, 2.14]}, "guest_Voronoi_volume_A3": 11.8, "largest_move_of_the_host_A": 0.55, "guest_Bader_charge_e": -0.91, "segregation_energy_eV": -2.37}}, {"form": "interstitial, 1.7 Å from the plane", "such_places_per_nm2": 2.01, "r²SCAN": {"nearest_site_of_the_clean_cell_A": 1.8, "guest_to_neighbours_A": {"Cu": [1.98, 1.99, 1.99], "N": [2.42]}, "guest_Voronoi_volume_A3": 12.6, "largest_move_of_the_host_A": 0.21, "guest_Bader_charge_e": -0.75, "segregation_energy_eV": -1.29}}, {"form": "in place of Cu, 2.0 Å from the plane (the roomiest site)", "such_places_per_nm2": 6.02, "r²SCAN": {"site_without_the_guest": {"neighbours": "10 Cu at a mean 2.51 Å", "Voronoi_volume_A3": 13.0}, "guest_off_that_site_A": 1.04, "guest_to_neighbours_A": {"Cu": [2.01, 2.04, 2.42], "N": [2.75, 3.44]}, "guest_Voronoi_volume_A3": 14.0, "largest_move_of_the_host_A": 0.14, "guest_Bader_charge_e": -0.76, "segregation_energy_eV": -1.25}}, {"form": "interstitial, 1.5 Å from the plane", "such_places_per_nm2": 6.02, "r²SCAN": {"nearest_site_of_the_clean_cell_A": 1.77, "guest_to_neighbours_A": {"Cu": [1.98, 2.04, 2.2], "Si": [2.27], "N": [2.5, 2.76]}, "guest_Voronoi_volume_A3": 11.4, "largest_move_of_the_host_A": 0.21, "guest_Bader_charge_e": -0.78, "segregation_energy_eV": -1.23}}, {"form": "in place of Cu, 2.2 Å from the plane (the tightest site)", "such_places_per_nm2": 6.02, "r²SCAN": {"site_without_the_guest": {"neighbours": "12 Cu at a mean 2.53 Å", "Voronoi_volume_A3": 11.4}, "guest_off_that_site_A": 1.02, "guest_to_neighbours_A": {"Cu": [2.07, 2.09, 2.14, 2.15, 2.56]}, "guest_Voronoi_volume_A3": 11.9, "largest_move_of_the_host_A": 0.25, "guest_Bader_charge_e": -0.77, "segregation_energy_eV": -0.26}}], "lowest_form": {"segregation_energy_eV": {"r²SCAN": -2.69, "PBEsol": -2.41, "RPBE": -2.7}, "agreement": "The methods agree on the sign. In r²SCAN, PBEsol and RPBE the interface binds the guest. They span 0.29 eV, or 11% of the largest.", "second_code": "On the same structures and the relaxations' k-points, VASP's r²SCAN differs from our DFT code's by +0.022 eV, or 0.8% of the value."}, "cohesion": {"method": "The cell is parted between its two materials by 13 Å of vacuum, with a dipole correction, and relaxed. The change in the work of separation is the guest's energy on the faces less that in its lowest form at the interface (Rice and Wang's measure), so a positive one strengthens it and a negative one embrittles it. This is ideal brittle parting, with no plasticity, and it matters only as far as the guest gathers there. r²SCAN relaxed 4 of the potential's forms on the faces. Some places that would also draw an added Cu atom out of the perfect crystal aren't counted for an added guest. The two materials stay joined at the cell's second interface.", "lab_check": "This sort missed its lab check, of the sign of a guest's effect on adhesion. With the guest in the lowest form that counted on either face, r²SCAN (in some cases r²SCAN+rVV10) had the right sign in 12 of 13 cases where it lowers a measured adhesion, and in 6 of 11 where it raises one (3 of 11 before we found values on oxides' faces unsound, and stopped counting them). With the guest kept on the wire's face those were 9 of 13 and 9 of 11. Most of the measurements are loose, and a bare face can be far more reactive than a real one.", "doubts": ["Some of these results are doubtful; see the notes after them."], "with_the_guest_on_the_face_of_the_wire": {"form": "added, 1.4 Å beyond the outermost plane of the face of Cu", "r²SCAN": {"guest_to_neighbours_A": {"Cu": [2.03, 2.03, 2.04]}, "largest_move_of_the_host_A": 0.12, "guest_Bader_charge_e": -0.73, "change_in_work_function_eV": 0.42, "segregation_energy_eV": -2.9}, "change_in_work_of_separation_eV_per_guest": {"r²SCAN": -0.21, "PBEsol": -0.54, "RPBE": 0.07}, "at_this_coverage": {"r²SCAN": {"J_m2": -0.07, "percent_of_the_clean_work": -2.5}}, "agreement": "The methods disagree on the sign. In r²SCAN and PBEsol it lowers the work of this parting, which isn't the easiest. In RPBE it raises the work of this parting, which isn't the easiest. They span 0.61 eV, or 113% of the largest."}, "with_the_guest_on_the_face_of_the_other_material": {"form": "added, 1.1 Å beyond the outermost plane of the face of Si3N4", "r²SCAN": {"guest_to_neighbours_A": {"Si": [1.57]}, "largest_move_of_the_host_A": 0.36, "guest_Bader_charge_e": -0.86, "change_in_work_function_eV": 1.4, "segregation_energy_eV": -3.73}, "change_in_work_of_separation_eV_per_guest": {"r²SCAN": -1.04, "PBEsol": -1.37, "RPBE": -0.88}, "at_this_coverage": {"r²SCAN": {"J_m2": -0.33, "percent_of_the_clean_work": -12.2}}, "agreement": "The methods agree on the sign. In r²SCAN, PBEsol and RPBE it lowers the work of separation of the interface. They span 0.49 eV, or 36% of the largest."}, "notes_on_the_results": {"doubts": ["The clean Cu parts more easily within itself, so this isn't where the joint would break, and its own atoms may also gain by staying on the other face.", "So its faces are metastable, and the value of a guest that disturbs them is unsure by up to about 0.7 eV.", "The bare Si3N4 is rough and soft. "]}}, "structure": {"about": "The lowest form at the interface, relaxed in r²SCAN, in Å, from the guest outwards. The interface is normal to z.", "cell": [[7.585, 0.0, 0.0], [-3.792, 6.569, 0.0], [0.0, 0.0, 25.863]], "atoms": "F 0.00 0.00 0.00; Si -0.97 0.30 1.26; Cu 0.07 -2.11 -0.44; N -1.23 1.97 1.06; Cu 0.10 0.95 -2.37; N -0.13 -0.25 2.64; N -2.46 -0.52 1.15; N 1.55 2.04 1.21; N 1.23 -2.29 1.13; Cu -1.19 -1.26 -2.37; Cu 1.37 -1.25 -2.39; Si 1.25 -1.30 2.56; Cu -2.49 -1.98 -0.29; Si 0.17 3.02 1.17; Cu 2.63 -1.96 -0.29; Cu -2.42 0.95 -2.38; Cu -3.55 0.36 -0.28; Cu 2.63 0.92 -2.30; N 2.62 -0.25 2.47; Si 2.38 1.47 2.57; Si -2.85 2.57 1.15; Cu -1.17 3.14 -2.32; Cu 1.33 3.14 -2.27; Si -0.97 0.20 4.09; Cu 0.09 -0.48 -4.39; N -1.18 1.91 4.05; Cu 3.87 -1.22 -2.30; N 1.20 -2.24 4.04; N 1.60 1.93 4.07; N -2.55 -0.51 4.06; Cu -1.17 1.72 -4.37; Cu 1.37 1.71 -4.36; N -3.60 2.12 2.64; Si 4.21 -0.94 2.58; Si 0.20 2.94 4.08; Cu -2.44 -0.49 -4.40; Cu 2.62 -0.48 -4.40; Cu -1.18 -2.69 -4.40; Cu 1.35 -2.69 -4.40; Cu -3.71 3.08 -2.35; Cu -4.89 2.36 -0.28; N 3.95 -2.64 2.66; N -0.17 -0.31 5.53; Si -2.76 2.60 4.06; Si 1.24 -1.32 5.50; Cu -3.70 1.70 -4.42; N 2.62 -0.29 5.49; Si 2.42 1.43 5.50; Cu 3.89 -2.66 -4.38; Cu -1.17 0.29 -6.44; Cu 1.35 0.29 -6.45; Cu 0.09 -1.90 -6.44; Cu 0.09 2.47 -6.43; N -3.59 2.14 5.52; Si 4.20 -0.97 5.51; Si -0.97 0.17 6.99; Cu -2.43 -1.91 -6.44; Cu 2.63 -1.92 -6.46; Cu -2.42 2.46 -6.46; N -1.17 1.89 6.98; N 4.02 -2.69 5.54; N 1.62 1.90 6.97; N 1.22 -2.28 6.95; N -2.55 -0.53 6.97; Cu -3.70 0.28 -6.46; Si 0.21 2.92 6.98; Si -2.76 2.57 6.97; N -0.16 -0.33 8.43; Cu -4.96 2.47 -6.45; Cu 0.08 1.06 -8.52; Si 1.23 -1.34 8.41; Cu -1.16 -1.13 -8.48; Cu 1.35 -1.15 -8.50; N 2.62 -0.31 8.43; Si 2.43 1.40 8.41; Cu -2.42 1.06 -8.53; Cu 2.62 1.05 -8.50; Cu 1.35 3.24 -8.48; Cu -1.16 3.21 -8.54; N -3.58 2.11 8.42; Cu 3.90 -1.15 -8.50; Si 4.20 -1.01 8.41; N 4.02 -2.72 8.44; Cu -3.69 3.23 -8.48; Si -0.96 0.15 9.91; N 1.60 1.88 9.85; N -1.17 1.86 9.94; N -2.54 -0.55 9.85; N 1.22 -2.31 9.85; Si 0.21 2.90 9.91; Cu 0.10 -0.36 -10.55; Si -2.76 2.54 9.91; Cu 1.33 1.85 -10.53; Cu -2.39 -0.35 -10.54; Cu 2.63 -0.37 -10.52; Cu -1.17 -2.56 -10.50; Cu 1.36 -2.61 -10.55; Cu -1.17 1.82 -10.83; Cu -3.69 1.82 -10.55; N -0.15 -0.34 11.34; Si 1.20 -1.37 11.30; Cu 3.88 -2.58 -10.57; N 2.62 -0.33 11.30; Si 2.43 1.43 11.30; N -3.59 2.08 11.34; Si 4.24 -1.03 11.30; N 4.02 -2.72 11.34; Cu 1.36 0.52 -12.53; Cu 0.10 -1.84 -12.51; Cu -2.39 -1.75 -12.51; Cu 2.52 -1.85 -12.53; Cu -1.10 0.33 -12.89; Cu -3.59 0.35 -12.53; Cu 0.12 2.69 -12.89; Cu -2.53 2.57 -12.89; Cu -5.01 2.62 -12.51"}, "run_times": ["relaxations with the learned potential PET-MAD, which propose the guest's sites, 4 runs (108 to 116 atoms): 140 to 356 s each on 16 vCPUs (AMD EPYC, Intel Xeon).", "r²SCAN relaxation in our DFT code, 22 runs (108 to 117 atoms): 110 to 1,031 s each on 8 vCPUs (AMD EPYC, Intel Xeon).", "r²SCAN single point, with a search for lower electronic states, in our DFT code, 8 runs (108 to 117 atoms): 37 to 68 s each on one H100.", "r²SCAN single point, with a search for lower electronic states, in our DFT code (109 atoms): 39 s on one H200.", "PBEsol stresses of the perfect crystal, for its lattice, in our DFT code (1 atoms): 4 s on 16 vCPUs (AMD EPYC).", "PBEsol single point, with a search for lower electronic states, in our DFT code, 8 runs (108 to 117 atoms): 19 to 34 s each on one H100.", "RPBE stresses of the perfect crystal, for its lattice, in our DFT code (1 atoms): 5 s on 16 vCPUs (AMD EPYC).", "RPBE single point, with a search for lower electronic states, in our DFT code, 8 runs (108 to 117 atoms): 20 to 30 s each on one H100.", "r²SCAN single point, with a search for lower electronic states, in our DFT code, 8 runs (116 to 117 atoms): 462 to 2,811 s each on 16 vCPUs (AMD EPYC, Intel Xeon).", "r²SCAN relaxation in our DFT code, 2 runs (116 to 117 atoms): 23 to 24 s each on one H100."]}